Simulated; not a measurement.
{"formula": "Ti3NbIn", "space_group": "Cmcm", "property": "electric field gradients and quadrupole couplings", "method": {"name": "r²SCAN", "program": "dft", "known_error": "In our tests on 74 crystals, none a known magnet or with a U, 83 quadrupole couplings lay typically 10% from the measured ones, but small ones can be far off, and in four salts with nearly degenerate d orbitals Fe's Mössbauer splittings were mostly 1.6 to 3 times too large."}, "notes": ["The gradients are for atoms at rest. Vzz is the tensor's principal value of largest size. A coupling is the size of eQVzz/h, for the isotope's tabulated quadrupole moment Q (Stone, IAEA, INDC(NDS)-0833, 2021). A site's number counts its element's sites in the structure's order.", "Spin–orbit coupling is left out, which can move the gradients at and beside In. In our tests it moved some heavy elements' by next to nothing, and Bi's in Bi₂Se₃ by over half.", "The gradients are those of the magnetic state, whose order, uneven filling of the orbitals or slight distortion can give a site a gradient or an asymmetry that the structure's symmetry forbids. Where it makes a site's atoms differ, the largest is given. An NQR line leaves out the hyperfine field of that order, which would split it.", "The remaining notes are on the crystal's structure and ground state.", "r²SCAN can give a metal moments that are too large, or that the real one lacks, and can choose the wrong order."], "caution": "Some of these results are doubtful; see the notes after them.", "values": {"sites": {"Ti1": {"Vzz_1e21_V_per_m2": -3.86, "asymmetry": 0.23, "isotope": "49Ti", "quadrupole_coupling_size_MHz": 23.1, "highest_NQR_line_MHz": 4.92}, "Ti2": {"Vzz_1e21_V_per_m2": 2.22, "asymmetry": 0.66, "isotope": "49Ti", "quadrupole_coupling_size_MHz": 13.3, "highest_NQR_line_MHz": 2.71}, "Ti3": {"Vzz_1e21_V_per_m2": -0.87, "asymmetry": 0.44, "isotope": "49Ti", "quadrupole_coupling_size_MHz": 5.21, "highest_NQR_line_MHz": 1.09}, "Nb": {"Vzz_1e21_V_per_m2": 6.84, "asymmetry": 0.26, "isotope": "93Nb", "quadrupole_coupling_size_MHz": 53.0, "highest_NQR_line_MHz": 8.78}, "In": {"Vzz_1e21_V_per_m2": -9.45, "asymmetry": 0.12, "Vzz_axis": "along a", "isotope": "115In", "quadrupole_coupling_size_MHz": 176, "highest_NQR_line_MHz": 29.4}}}, "structure": {"cell": {"a": 4.637, "b": 17.081, "c": 4.643}, "sites": [["Ti", "4c", 0, 0.0536, 0.25], ["Ti", "4c", 0, 0.6609, 0.25], ["Ti", "4c", 0, 0.8396, 0.25], ["Nb", "4c", 0, 0.2413, 0.25], ["In", "4c", 0, 0.4424, 0.25]], "relaxed_in": "r²SCAN", "starting_structure": "a calculated one from the Alexandria database"}, "ground_state": {"method": "r²SCAN", "program": "dft", "energy_above_hull_meV_per_atom": 57, "magnetic_order": "ferromagnetic"}, "notes_on_the_results": {"notes": ["By Löwdin's projections, In's p orbital along the axis of Vzz holds 1.04 electrons, and the two across it 0.84 each on average. These counts move charge from anions to cations, so they compare only between sites with like neighbours, and to about 0.03 electron. In our tests an imbalance of under 0.2 electron followed the gradient poorly.", "At Ti1, Ti2, Ti3 and Nb, a coarser mesh of k-points may change the gradient by up to a quarter, or by 0.04 × 10²¹ V/m² where it is small."]}, "run_times": {"this_property": ["r²SCAN single point with electric field gradients, 2 runs (10 atoms, spin-polarised): 71 s (1,080 k-points) and 2.4 min (2,160 k-points) on 16 vCPUs.", "r²SCAN single point (10 atoms, 576 k-points, spin-polarised): 43 s on 16 vCPUs (AMD EPYC).", "Together these used 69 vCPU-minutes."]}}